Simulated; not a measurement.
{"material": "amorphous Si₆₀Al₂₉Zn₁₁ oxide", "family": "silicate glasses and oxynitrides", "design": {"base": "Si", "second": "Al", "second_percent": 29, "third": "Zn", "third_percent": 11, "fourth": null, "fourth_percent": 0, "nitrogen": 0}, "nominal_atomic_percent": {"Al": 10.56, "O": 63.57, "Si": 21.86, "Zn": 4.01}, "method": "One cell of this glass, which learned potentials quenched from the melt and DFT then relaxed. One cell's values scatter about the glass's. Springs kept the hot anions from pairing. So fast a quench leaves more disorder than a real glass has, and the composition may really crystallise or unmix. VASP then calculated the cells in r²SCAN+rVV10 at one k-point, without spin. A cell counts as relaxed if no force is over 0.15 eV/Å. A learned potential proposes how the ions follow a strain or a field, and directions in which it slides are pinned. That can leave one cell's modulus a fifth too high. The moduli are Voigt's averages, an upper bound. Neighbours are counted within 1.32 times the cation's usual distance to its three nearest anions, and their means are over the cations. The mean bond length averages each kind of bond's median. The formation energy is from the elements' crystals and molecules, whose runs had their own cutoff and k-meshes, with no correction. The electrons' responses are plain r²SCAN's. The spectrum is of independent electrons on a finer mesh, with the empty bands raised by HSE06's shift. Tauc's line is fitted where α is 30,000 to 200,000 per cm, and no gap is given where it ends well below the cells' lowest transitions. The index is at 633 nm, from ε∞ in a finite field, with that spectrum's dispersion.", "check_against_measurements": {"summary": "Against measurements on dense films and bulk glasses of oxides and oxynitrides, this method's mean error, and its root-mean-square error in a change, were: density 1% low and 5% (45 cases); Young's modulus 18% low and 21% (29 cases); index 1% high and 3% (34 cases); dielectric constant κ 3% low and 37% (76 cases); Tauc gap 13% low and 23% (31 cases, and 1 with no value). Over amorphous materials of all sorts, they were 1% high and 2% for 50 bond lengths, and 1% high and 13% for 53 coordination numbers. No formation energy or thermal conductivity was compared.", "properties": {"density": {"bar": "met", "least_change_taken_as_resolved": "12%"}, "Young's modulus": {"bar": "missed, with an error in a change of 21% (23% among films), against a bar of 11% and 64% for predicting no change", "least_change_taken_as_resolved": "26%"}, "refractive index": {"bar": "missed, with an error in a change of 4.1% among films, against a bar of 3.5% and 19% for predicting no change", "least_change_taken_as_resolved": "7%"}, "dielectric constant κ": {"bar": "missed, with an error in a change of 37% (45% among films), against a bar of 15% and 90% for predicting no change", "least_change_taken_as_resolved": "57%"}, "Tauc gap": {"bar": "missed, with an error in a change of 23%, against a bar of 9% and 39% for predicting no change", "least_change_taken_as_resolved": "26%"}, "mean bond length": {"bar": "missed, with an error in a change of 2.7% among films, against a bar of 2% and 22% for predicting no change", "least_change_taken_as_resolved": "4%"}, "mean coordination number": {"bar": "missed, with an error in a change of 13% (15% among films), against a bar of 10% and 69% for predicting no change", "least_change_taken_as_resolved": "17%"}}}, "atoms_in_the_cell": {"Al": 12, "O": 66, "Si": 22, "Zn": 4}, "density_g_per_cm3": 2.574, "youngs_modulus_gpa": 75.774, "mean_coordination": 4.0, "mean_bond_length_angstrom": 1.699, "formation_energy_ev_per_atom": -2.912, "static_dielectric_constant": 5.407, "refractive_index": 1.534, "tauc_gap_ev": 5.5, "bulk_modulus_gpa": 52.953, "shear_modulus_gpa": 30.033, "electronic_dielectric_constant": 2.323, "hse06_gap_between_levels_at_gamma_ev": 5.412, "failures": [], "structure_from_the_learned_potential": {"cubic_cell_side_angstrom": 11.337, "positions_angstrom": {"Al": [[2.681, 0.626, 2.74], [1.601, 5.455, 4.922], [6.97, 1.09, 7.609], [2.564, 1.136, 10.713], [8.35, 5.154, 2.34], [6.928, 5.585, 9.787], [4.345, 6.2, 6.261], [5.506, 0.036, 9.62], [7.553, 1.773, 5.216], [0.821, 3.235, 3.017], [9.718, 4.394, 10.886], [5.956, 6.846, 1.132]], "O": [[6.474, 10.46, 10.654], [2.855, 8.414, 2.602], [2.145, 2.494, 6.215], [6.846, 4.265, 2.32], [4.018, 0.669, 10.046], [8.839, 2.656, 4.398], [6.702, 2.746, 0.106], [1.556, 10.556, 8.365], [9.403, 8.067, 2.918], [6.964, 1.314, 9.34], [0.622, 6.559, 5.756], [8.294, 0.85, 6.547], [6.21, 7.11, 9.499], [1.651, 3.693, 8.312], [2.414, 6.452, 1.044], [2.858, 5.016, 6.187], [5.732, 9.569, 3.866], [6.496, 2.541, 6.608], [10.989, 9.766, 10.146], [6.1, 5.315, 0.054], [0.587, 8.497, 3.887], [3.466, 9.85, 6.68], [11.049, 1.559, 5.212], [9.707, 3.578, 6.904], [2.425, 5.46, 9.97], [7.752, 6.771, 1.531], [9.955, 7.745, 0.253], [1.707, 0.01, 5.741], [8.969, 5.714, 3.976], [0.451, 4.232, 4.398], [10.781, 2.289, 2.645], [4.24, 3.372, 7.708], [1.866, 3.864, 1.826], [6.05, 9.171, 6.397], [2.574, 5.982, 3.646], [4.739, 6.441, 2.246], [4.871, 9.278, 8.814], [2.466, 3.035, 10.716], [9.495, 4.603, 1.223], [0.826, 9.028, 6.443], [5.636, 5.031, 6.201], [1.035, 7.593, 10.427], [4.164, 6.934, 7.82], [8.958, 2.957, 10.031], [0.035, 4.288, 10.35], [3.743, 7.589, 10.394], [4.471, 3.586, 1.197], [8.176, 9.442, 1.095], [4.223, 0.316, 3.31], [7.343, 7.67, 4.638], [1.552, 10.722, 2.814], [9.363, 0.193, 3.518], [5.745, 8.523, 0.892], [1.876, 1.883, 3.762], [0.992, 0.637, 10.42], [8.679, 5.471, 9.847], [6.386, 11.033, 1.876], [9.854, 7.924, 5.44], [0.597, 8.993, 1.255], [6.543, 0.804, 4.27], [8.592, 0.837, 0.168], [5.567, 0.009, 7.745], [2.832, 1.48, 1.171], [4.71, 7.381, 5.061], [10.54, 0.436, 8.411], [6.632, 4.316, 8.558]], "Si": [[5.745, 3.869, 7.262], [5.704, 11.115, 3.381], [3.197, 6.819, 2.443], [5.926, 8.404, 4.95], [1.359, 1.475, 5.271], [8.877, 7.363, 4.29], [1.873, 10.173, 6.845], [4.939, 9.87, 7.306], [8.864, 8.003, 1.406], [7.868, 1.917, 10.637], [1.407, 9.151, 2.653], [6.593, 9.845, 0.752], [2.749, 3.656, 7.138], [6.045, 3.913, 0.983], [4.75, 7.658, 9.122], [11.319, 8.569, 11.169], [1.516, 4.155, 9.847], [10.006, 1.601, 3.855], [0.158, 8.03, 5.37], [2.394, 6.821, 10.828], [0.278, 11.045, 9.312], [2.965, 3.13, 0.984]], "Zn": [[9.929, 4.328, 5.16], [10.031, 1.675, 7.158], [8.695, 0.106, 1.815], [8.81, 4.178, 8.376]]}}, "structure_relaxed_by_dft": {"cubic_cell_side_angstrom": 11.337, "positions_angstrom": {"Al": [[2.678, 0.632, 2.741], [1.597, 5.453, 4.921], [6.969, 1.098, 7.61], [2.57, 1.134, 10.719], [8.352, 5.147, 2.347], [6.928, 5.59, 9.788], [4.336, 6.205, 6.253], [5.508, 0.032, 9.615], [7.55, 1.779, 5.219], [0.811, 3.238, 3.006], [9.724, 4.391, 10.897], [5.963, 6.838, 1.14]], "O": [[6.468, 10.455, 10.651], [2.864, 8.418, 2.613], [2.134, 2.504, 6.212], [6.845, 4.263, 2.316], [4.021, 0.671, 10.043], [8.832, 2.651, 4.382], [6.702, 2.743, 0.099], [1.56, 10.569, 8.37], [9.402, 8.07, 2.917], [6.968, 1.31, 9.341], [0.626, 6.559, 5.76], [8.292, 0.855, 6.546], [6.208, 7.114, 9.496], [1.649, 3.7, 8.313], [2.428, 6.454, 1.052], [2.852, 5.021, 6.191], [5.733, 9.576, 3.869], [6.495, 2.549, 6.606], [10.998, 9.761, 10.146], [6.096, 5.321, 0.052], [0.585, 8.492, 3.887], [3.465, 9.853, 6.676], [11.044, 1.565, 5.203], [9.69, 3.582, 6.898], [2.448, 5.446, 9.992], [7.753, 6.764, 1.536], [9.956, 7.743, 0.254], [1.708, 0.02, 5.745], [8.97, 5.717, 3.976], [0.447, 4.232, 4.391], [10.781, 2.277, 2.631], [4.237, 3.374, 7.709], [1.857, 3.865, 1.816], [6.048, 9.164, 6.401], [2.572, 5.983, 3.651], [4.751, 6.439, 2.26], [4.865, 9.285, 8.815], [2.459, 3.023, 10.713], [9.506, 4.598, 1.237], [0.825, 9.035, 6.444], [5.626, 5.039, 6.195], [1.036, 7.578, 10.432], [4.159, 6.94, 7.815], [8.965, 2.959, 10.034], [0.039, 4.291, 10.357], [3.74, 7.6, 10.393], [4.469, 3.588, 1.183], [8.178, 9.442, 1.091], [4.222, 0.318, 3.302], [7.338, 7.672, 4.636], [1.556, 10.72, 2.821], [9.371, 0.173, 3.514], [5.754, 8.512, 0.891], [1.872, 1.889, 3.755], [0.996, 0.625, 10.45], [8.677, 5.467, 9.871], [6.391, 11.031, 1.877], [9.854, 7.928, 5.441], [0.605, 8.983, 1.256], [6.543, 0.805, 4.275], [8.59, 0.828, 0.167], [5.573, 0.009, 7.744], [2.835, 1.477, 1.172], [4.695, 7.389, 5.052], [10.558, 0.461, 8.423], [6.631, 4.324, 8.558]], "Si": [[5.744, 3.878, 7.262], [5.706, 11.12, 3.378], [3.207, 6.821, 2.454], [5.921, 8.405, 4.948], [1.354, 1.482, 5.266], [8.875, 7.367, 4.291], [1.872, 10.182, 6.847], [4.938, 9.873, 7.304], [8.863, 8.0, 1.405], [7.874, 1.915, 10.634], [1.409, 9.148, 2.658], [6.591, 9.843, 0.75], [2.746, 3.661, 7.137], [6.045, 3.913, 0.975], [4.748, 7.663, 9.119], [11.322, 8.561, 11.17], [1.52, 4.153, 9.852], [10.003, 1.593, 3.845], [0.158, 8.031, 5.375], [2.401, 6.818, 10.834], [0.282, 11.049, 9.327], [2.962, 3.129, 0.982]], "Zn": [[9.927, 4.329, 5.158], [10.029, 1.676, 7.159], [8.722, 0.081, 1.804], [8.83, 4.204, 8.378]]}}, "run_times": ["melt and quench on the learned potential PET-MAD-S 1.6 (with VASP's single points, to correct its pressure), 6 runs (96 to 104 atoms): 3,369 to 7,773 s each on 4 vCPUs (AMD EPYC, Intel Xeon).", "r²SCAN+rVV10 relaxation in VASP, 6 runs (96 to 104 atoms): 525 to 1,371 s each on 16 vCPUs (AMD EPYC, Intel Xeon).", "r²SCAN response to a field in VASP, 4 runs (96 to 104 atoms): 1,033 to 1,307 s each on 16 vCPUs (AMD EPYC).", "r²SCAN response to a field in VASP (again, by damped steps, as the Born charges had missed their sum rule), 3 runs (96 to 104 atoms): 1,748 to 2,086 s each on 16 vCPUs (AMD EPYC).", "r²SCAN+rVV10 force constants in VASP, 4 runs (96 to 104 atoms): 772 to 1,143 s each on 16 vCPUs (AMD EPYC).", "r²SCAN+rVV10 elastic constants in VASP, 6 runs (96 to 104 atoms): 1,312 to 1,865 s each on 16 vCPUs (AMD EPYC, Intel Xeon).", "HSE06 levels in VASP, 4 runs (96 to 104 atoms): 100 to 206 s each on 16 vCPUs (AMD EPYC, Intel Xeon).", "r²SCAN optical spectrum in VASP, 4 runs (96 to 104 atoms): 429 to 729 s each on 16 vCPUs (AMD EPYC)."]}